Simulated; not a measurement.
{"formula": "MgRh3In2", "space_group": "P-3m1", "property": "relaxed structure and formation energy", "method": {"name": "r²SCAN", "program": "dft", "known_error": "On alloys and other crystals with few anions or none in our tests, it missed measured formation enthalpies by 0.05 eV per atom and volumes by 1.5% on average. Its competing phases and elements may have used any of our builds. Put on one zero, their energies agreed within 0.13 meV per atom in nine of ten, but about one magnetic run in fifty ended in another state."}, "notes": ["A learned potential took the relaxation's first steps, and DFT finished it. No distortion of lower symmetry was looked for, except any that an order of spins or orbitals brings, so the crystal may be unstable against one.", "The hull is built from a list of measured and predicted phases of these elements, in the same method. Most of those were relaxed by a learned potential and then loosely by DFT, which in a few left the potential's cell as it was.", "In our tests the cohesive energies of 22 transition metals missed by 0.4 eV per atom on average, and a compound carries its elements' errors in proportion.", "The states at the Fermi level are averaged over about 0.1 eV.", "A label such as Rh1 counts that element's sites, in the structure's order.", "The formation energy is relative to hcp Mg, fcc Rh and tetragonal In."], "caution": "Some of these results are doubtful; see the notes after them.", "structure": {"cell": {"a": 4.482, "c": 5.473}, "sites": [["Mg", "1a", 0, 0, 0], ["Rh", "1b", 0, 0, 0.5], ["Rh", "2d", "1/3", "2/3", 0.172], ["In", "2d", "1/3", "2/3", 0.6776]], "relaxed_in": "r²SCAN", "before_relaxation": {"source": "a guess, made by putting other elements into another crystal's structure, and relaxing or resizing it with learned potentials", "space_group": "P-3m1", "cell": {"a": 4.481, "c": 5.473}, "sites": [["Mg", "1a", 0, 0, 0], ["Rh", "1b", 0, 0, 0.5], ["Rh", "2d", "1/3", "2/3", 0.1704], ["In", "2d", "1/3", "2/3", 0.6751]]}}, "values": {"formation_energy_eV_per_atom": -0.603, "energy_above_hull_meV_per_atom": 0, "cohesive_energy_eV_per_atom": 4.41, "band_gap_eV": 0.0, "states_at_fermi_level_per_eV_per_atom": 0.24, "unenhanced_sommerfeld_coefficient_mJ_per_K2_per_mol_of_atoms": 0.56, "density_g_per_cm3": 9.81, "volume_Å3_per_atom": 15.87, "magnetic_order": "none", "dimensions_of_bonding": 3, "is_polar": false, "nearest_neighbours_Å": {"Rh–In": 2.71, "Mg–Rh": 2.74}, "neighbours": {"Mg": "8 Rh (2 at 2.74 and 6 at 2.75 Å) and 6 In at 3.13 Å", "Rh1": "2 Mg at 2.74 Å, 6 In at 2.76 Å and 6 Rh at 3.15 Å", "Rh2": "5 In (1 at 2.71, 3 at 2.72 and 1 at 2.77 Å), 3 Mg at 2.75 Å and 6 Rh (3 at 3.15 and 3 at 3.20 Å)", "In": "8 Rh at 2.71 to 2.77 Å and 3 Mg at 3.13 Å"}, "shortest_distances_of_other_pairs_Å": {"In–In": 3.24}, "lowest_mixture_of_other_formulas": [{"formula": "MgRh4In3", "space_group": "I4/mmm", "share_of_atoms": 0.667, "formation_energy_eV_per_atom": -0.589, "structure_is_from": "Alexandria"}, {"formula": "MgRh2In", "space_group": "Fm-3m", "share_of_atoms": 0.333, "formation_energy_eV_per_atom": -0.602, "structure_is_from": "the Materials Project"}], "energy_above_that_mixture_meV_per_atom": -10}, "notes_on_the_results": {"notes": ["Learned potentials relaxed some other structures of this formula and put them higher, and DFT didn't calculate them, so one may still be lower. The nearest is in space group Cmmm, and is estimated to lie about 20 meV per atom higher.", "The relaxed crystal is itself among the listed phases, one built by analogy with a form of ScRh₃In₂.", "No lower state came from starting with parallel spins."]}, "run_times": {"relaxation_and_ground_state": ["The learned potential PET-MAD, first guess at the structure, which DFT may not use (6 atoms): 11 s on 4 vCPUs (AMD EPYC).", "r²SCAN single point, 5 runs (6 atoms): from 7 s (5×5×5 k-mesh, spin-polarised) to 11 s (448 k-points, spin-polarised, light settings) on 4 vCPUs (AMD EPYC), summing to 46 s.", "r²SCAN relaxation (6 atoms, 525 k-points, 3 steps): 13 s on 4 vCPUs (AMD EPYC).", "r²SCAN single point with band energies (6 atoms, 525 k-points, bands at 231 k-points): 16 s on 4 vCPUs (AMD EPYC).", "Together these used 5.7 vCPU-minutes."]}}